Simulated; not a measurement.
{"formula": "YGaI", "space_group": "P-3m1", "property": "phonon-limited electrical resistivity", "method": {"name": "An attempt at harmonic phonons and their coupling to the electrons by linear response in r²SCAN, without spin–orbit coupling, and then at the Boltzmann equation, whose result our own script scales to the converged plasma energy", "program": "dft"}, "notes": ["The second relaxation and the linear response have no dispersion forces."], "caution": "Some of these results are doubtful; see the notes after them.", "structure": {"cell": {"a": 4.158, "c": 11.46}, "sites": [["Y", "2c", 0, 0, 0.1756], ["Ga", "2d", "1/3", "2/3", 0.0286], ["I", "2d", "1/3", "2/3", 0.6499]], "relaxed_in": "r²SCAN+rVV10", "starting_structure": "a calculated one from the Materials Project"}, "values": {"resistivity_300K_microohm_cm": null}, "ground_state": {"method": "r²SCAN+rVV10", "program": "dft", "energy_above_hull_meV_per_atom": 0, "magnetic_order": "none"}, "notes_on_the_results": {"notes": ["No value is given. It is a semimetal or a poor metal, with a plasma energy of 1.1 eV in r²SCAN, whose few carriers depend too much on the functional and the mesh.", "The run's numbers follow all the same. They may be far off.", "The DFT code relaxed the crystal again in r²SCAN, where its volume is 4.0% larger, its cell's proportions change by 2% and its atoms move by up to 0.10 Å. Linear response gave its harmonic phonons and their coupling to the electrons, on a mesh that stands for a supercell 12 Å wide. The electrons' smearing of 0.4 eV, with which the phonons were calculated, can hide a weak charge-density wave. For the sums over the Fermi surface, the phonons and their coupling were interpolated onto a much denser mesh.", "By the Boltzmann equation, phonons give a perfect crystal 150 μΩ cm at 300 K, as the inverse of its mean conductivity. It is 111 in the plane of a and b, and 475 along c.", "Carriers, in r²SCAN: a plasma energy of 1.07 eV, 0.22 states per eV per atom at the Fermi level, and a root mean square speed of 0.24 × 10⁶ m/s. The plasma energy is a root mean square over directions. It is 1.23 in the plane of a and b, and 0.623 along c.", "Scattering: λ = 0.15, and λ_tr = 0.15 with each collision counted by how much it turns the current. Half of λ_tr comes from phonons under 17.0 meV. The lifetime, by Drude's formula, is 28.7 fs.", "In μΩ cm, the resistivity is 1207 λ_tr over the square of the plasma energy in eV, times 0.96 for how fully 300 K excites the phonons, and times 0.98 for the rest: the current favours the states that scatter least, and the bands change within kT of the Fermi level. With only the temperature and the phonons' excitation changed, as in Ziman's formula, it rises by 0.360% per K at 300 K, and falls to 23.9 μΩ cm at 77 K, where that formula errs high. Half of the resistivity at 77 K comes from phonons under 16.5 meV.", "The mean free path, weighted by the current, is 7.75 nm. A square wire 8 nm wide along a, the best of three directions at right angles, would have 177 μΩ cm, if its walls scatter every electron diffusely. Wires in other directions may differ: in our two tests on cubic metals, they gave up to 7% more in NiAl, and about twice as much in ReO₃.", "By Drude's formula, the resistivity is scaled from the plasma energy on the Fermi surface's mesh to the converged one. The mean free path isn't scaled, and its change with the mesh isn't given. With an eighth of the points on the mesh for the Fermi surface, the resistivity comes out within 1%, and the wire's differs by under 1%. The full mesh's density of states is within 3% of the converged one. The phonons' own mesh wasn't refined. The phonons were calculated directly at none of the wavevectors that would double the primitive cell, so an instability there could be missed."], "on_the_method": {"known_error": "In our tests it gave 0.35 to 1.6 times the measured resistivities of 37 compounds, and typically 0.85 times. Those runs had passed the checks that this one failed."}}, "run_times": {"this_property": ["r²SCAN single point (6 atoms, 72 k-points): 7 s on 4 vCPUs (Intel Xeon).", "r²SCAN relaxation (6 atoms, 243 k-points, 6 steps): 22 s on 4 vCPUs (Intel Xeon).", "r²SCAN relaxation (6 atoms, 576 k-points, 2 steps): 16 s on 16 vCPUs (Intel Xeon).", "r²SCAN DFPT electron–phonon coupling with its ground state, Boltzmann resistivity and Eliashberg equations (6 atoms, 243 k-points, 9-point q-mesh, 4,608-point fine k- and q-mesh): 13 min on 60 vCPUs (AMD EPYC).", "Together these used 13 vCPU-hours."]}}